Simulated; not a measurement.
{"formula": "ZnTa2(P2O7)3", "space_group": "P2_1/c", "property": "orbital make-up of the electronic states", "method": {"name": "r²SCAN, with Löwdin's projections of the states", "program": "our DFT code", "known_error": "In our tests on 61 crystals, our DFT code and VASP agreed within 0.05 eV on a centre and 1 point on a share nine times in ten, but another choice of orbitals often changes a share by 10 to 60% of itself, and typically moves a centre by 0.1 eV, or by 0.3 for an early metal's d and 0.7 for a metal's p."}, "notes": ["Our DFT code projects the states on free atoms' orbitals, made orthogonal by Löwdin's method, and our own script averages over energy, so counts and shares are approximate.", "A shell's centre is the mean energy of the middle 80% of its filled states, over all its element's atoms, and its marks are the means around their 10% and 90% points. Its count includes its share of the bonds, so a formally empty shell has one too.", "What a shell has below the lowest energy that is counted, as in the 2s bands of N, O and F, is left out, so its count can be short.", "In our tests against measurement (in arXiv:1505.05245 and arXiv:2007.11150), r²SCAN put the d states of Zn and Cd 1.6 to 3.2 eV too high.", "Energies are from the valence-band top, and states are counted down to −12 eV, or −17 for Zn 3d. A shell may have gaps between its marks, so its centre is a mean and needn't be a level. Weight in a distant band can pull a mark far out, and the centre too.", "The shares of the highest filled and the lowest empty state are means over any states that are degenerate with them. Those within 0.3 eV can differ, since a flatter band nearby can outweigh that state.", "The rest of the states lies in shells that aren't named, such as most elements' outer s, or in no orbital, as between the atoms. Most metals' empty p shells aren't projected on, so their neighbours' counts and shares take in part of that weight.", "These states are calculated without spin–orbit coupling, which would split Ta 5d.", "The remaining notes are on the crystal's structure and ground state.", "In a wide-gap oxide of Ti, V, Nb, Ta, Mo or W, the gap in r²SCAN is typically 0 to 15% below the measured edge of absorption, by our tests.", "With spin–orbit coupling a gap in r²SCAN is usually too narrow, so it needn't be nearer the real one than the gap without."], "caution": "The crystal's structure or ground state is in some doubt; see the notes after the results.", "values": {"filled_shells": {"Zn 3d": {"electrons_per_atom": 10.0, "centre_eV": -2.71, "lower_mark_eV": -4.5, "upper_mark_eV": -0.7}, "Ta 5d": {"electrons_per_atom": 2.3, "centre_eV": -5.24, "lower_mark_eV": -8.6, "upper_mark_eV": -2.4}, "P 3p": {"electrons_per_atom": 1.1, "centre_eV": -5.77, "lower_mark_eV": -9.6, "upper_mark_eV": -2.0}, "O 2p": {"electrons_per_atom": 5.0, "centre_eV": -3.35, "lower_mark_eV": -7.5, "upper_mark_eV": -0.8}}, "shares_within_0.3_eV_of_the_valence_band_top_percent": {"O 2p": 73, "Zn 3d": 22, "P 3p": 2, "Ta 5d": 1, "the rest": 3}, "shares_within_0.3_eV_of_the_conduction_band_bottom_percent": {"Ta 5d": 70, "O 2p": 18, "P 3p": 5, "the rest": 7}, "shares_of_the_highest_filled_state_percent": {"O 2p": 71, "Zn 3d": 23, "P 3p": 2, "Ta 5d": 1, "the rest": 3}, "shares_of_the_lowest_empty_state_percent": {"Ta 5d": 70, "O 2p": 16, "P 3p": 6, "the rest": 8}}, "structure": {"cell": {"a": 6.539, "b": 7.908, "c": 16.585, "beta": 112.21}, "sites": [["Zn", "2a", 0, 0, 0], ["Ta", "4e", 0.2946, 0.0231, 0.3332], ["P", "4e", 0.1809, 0.6031, 0.3383], ["P", "4e", 0.206, 0.1168, 0.5194], ["P", "4e", 0.446, 0.6077, 0.6646], ["O", "2c", 0, 0, 0.5], ["O", "4e", -0.0074, 0.0775, 0.2553], ["O", "4e", 0.1392, 0.4996, 0.404], ["O", "4e", 0.1697, 0.2155, 0.05], ["O", "4e", 0.2035, 0.7049, 0.8558], ["O", "4e", 0.2421, 0.1146, 0.4327], ["O", "4e", 0.2729, 0.6354, 0.5779], ["O", "4e", 0.3576, 0.576, 0.737], ["O", "4e", 0.3874, 0.245, 0.3059], ["O", "4e", 0.399, 0.022, 0.5878], ["O", "4e", 0.4092, 0.5573, 0.3297]], "relaxed_in": "r²SCAN", "starting_structure": "a guess, made by putting other elements into another crystal's structure, and relaxing or resizing it with learned potentials"}, "ground_state": {"method": "r²SCAN", "program": "our DFT code", "energy_above_hull_meV_per_atom": 0, "magnetic_order": "none"}, "notes_on_the_results": {"notes": ["The remaining notes are on the crystal's structure and ground state.", "The ground state's band edges weren't searched for again with spin–orbit coupling, so its gap with that may be too wide."]}, "run_times": {"this_property": ["Our DFT code, r²SCAN single point with density of states (60 atoms, 48 k-points, 252-point k-mesh for the density of states): 2.8 min on 16 vCPUs (AMD EPYC)."]}}